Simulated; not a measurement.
{"formula": "NaAlH2", "space_group": "Pm", "property": "relaxed structure and formation energy", "method": {"name": "r²SCAN", "program": "dft", "known_error": "On compounds other than oxides and halides in our tests, it missed measured formation enthalpies by 0.06 eV per atom and volumes by 1.6% on average. Its competing phases and elements may have used any of our builds. Put on one zero, their energies agreed within 0.13 meV per atom in nine of ten, but about one magnetic run in fifty ended in another state."}, "notes": ["DFT took every step of the relaxation. No distortion of lower symmetry was looked for, except any that an order of spins or orbitals brings, so the crystal may be unstable against one.", "The hull is built from a list of measured and predicted phases of these elements, in the same method. Most of those were relaxed by a learned potential and then loosely by DFT, which in a few left the potential's cell as it was.", "The formation energy leaves out zero-point energy, which matters with so much hydrogen.", "A label such as Na1 counts that element's sites, in the structure's order.", "The formation energy is relative to bcc Na, fcc Al and H₂ molecules."], "values": {"formation_energy_eV_per_atom": -0.152, "energy_above_hull_meV_per_atom": 69, "cohesive_energy_eV_per_atom": 2.49, "band_gap_eV": 0.96, "gap_is_direct": false, "least_direct_gap_eV": 1.55, "density_g_per_cm3": 1.39, "volume_Å3_per_atom": 15.53, "magnetic_order": "none", "dimensions_of_bonding": 3, "is_polar": true, "nearest_neighbours_Å": {"Al–H": 1.65, "Na–H": 2.21}, "neighbours": {"Na1": "5 H (1 at 2.21, 2 at 2.54 and 2 at 2.58 Å)", "Na2": "6 H at 2.32 to 2.64 Å", "Al1 and Al2": "2 H at 1.65 to 1.67 Å (98 to 103° apart) and 2 Al at 2.61 Å (Al–Al–Al 119°)", "H1": "1 Al at 1.67 Å and 2 Na at 2.58 Å", "H2": "1 Al at 1.65 Å and 3 Na (1 at 2.21 and 2 at 2.64 Å)", "H3 and H4": "1 Al at 1.66 Å and 3 Na at 2.32 to 2.58 Å"}, "shortest_distances_of_other_pairs_Å": {"Na–Al": 3.15, "Na–Na": 3.9}, "lowest_mixture_of_other_formulas": [{"formula": "Na3AlH6", "space_group": "P2_1/c", "share_of_atoms": 0.833, "formation_energy_eV_per_atom": -0.265, "structure_is_from": "the Materials Project"}, {"formula": "Al", "share_of_atoms": 0.167}], "energy_above_that_mixture_meV_per_atom": 69}, "structure": {"cell": {"a": 4.89, "b": 4.488, "c": 6.154, "beta": 113.06}, "sites": [["Na", "1a", 0, 0, 0], ["Na", "1b", 0.3396, 0.5, 0.6081], ["Al", "1a", 0.6908, 0, 0.3942], ["Al", "1b", 0.5491, 0.5, 0.1609], ["H", "1a", 0.0607, 0, 0.4855], ["H", "1a", 0.6386, 0, 0.6437], ["H", "1b", 0.2181, 0.5, 0.9372], ["H", "1b", 0.7557, 0.5, 0.0026]], "relaxed_in": "r²SCAN", "before_relaxation": {"source": "a calculated one from the Alexandria database", "space_group": "Pm", "cell": {"a": 4.848, "b": 4.497, "c": 6.135, "beta": 112.99}, "sites": [["Na", "1a", 0, 0, 0], ["Na", "1b", 0.3362, 0.5, 0.6013], ["Al", "1a", 0.6878, 0, 0.389], ["Al", "1b", 0.5455, 0.5, 0.1567], ["H", "1a", 0.0625, 0, 0.4736], ["H", "1a", 0.6409, 0, 0.643], ["H", "1b", 0.2116, 0.5, 0.9293], ["H", "1b", 0.759, 0.5, 0.0001]]}}, "notes_on_the_results": {"notes": ["Through its 5 H, Na1 shares edges with 4 Na, and corners with 2 Na (Na–H–Na 113°). Through its 6 H, Na2 shares edges with 4 Na, and corners with 2 Na (Na–H–Na 113°). That count leaves out Al.", "Another structure of this formula, one from the Materials Project in space group I4_1/amd, lies 266 meV per atom above the crystal.", "No moments survive from a start with parallel spins.", "The band gap is indirect, from a point near k = (0.56, 0, −0.31) to the zone-boundary point k = (0.5, 0.5, −0.5). The least direct gap lies at the zone-boundary point k = (0, 0, 0.5). Here k is in the reciprocal axes of the conventional cell.", "At its size, the gap in r²SCAN is typically 20 to 40% too narrow, by our tests, and can be under half the real one."]}, "run_times": {"relaxation_and_ground_state": ["The learned potential PET-MAD, first guess at the structure, which DFT may not use (8 atoms): 11 s on 4 vCPUs (AMD EPYC).", "r²SCAN single point, 3 runs (8 atoms): from 11 s to 12 s (both of those: 72 k-points, spin-polarised) on 4 vCPUs (Intel Xeon), summing to 34 s.", "r²SCAN relaxation, 2 runs (8 atoms): 9 s (288 k-points, 4 steps) and 16 s (160 k-points, 9 steps) on 16 vCPUs (Intel Xeon).", "r²SCAN relaxation, 2 runs (8 atoms): 7 s (60 k-points, 3 steps) and 12 s (72 k-points, 6 steps) on 4 vCPUs (Intel Xeon).", "r²SCAN single point with band energies (8 atoms, 180 k-points, bands at 303 k-points): 7 s on 16 vCPUs (Intel Xeon).", "r²SCAN single point with band energies, 2 runs (8 atoms, 180 k-points): 10 s (bands at 11 k-points) and 15 s (bands at 72 k-points) on 4 vCPUs (Intel Xeon).", "Together these used 14 vCPU-minutes."]}}